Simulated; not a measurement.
{"fragment": "CH3CH2CH3", "formula": "C3H8", "face": "NbSi₂(10-12)", "about": "Part of a network of reactions for the thermal atomic layer deposition of NbSi2 on itself. The slab was cut from the crystal at rev-vdW-DF2's lattice (a = 4.810, c = 6.607 Å), and is 7.6 Å thick, with its lowest 52% of atoms held and Si outermost. In rev-vdW-DF2 it had the lowest surface energy, by only 1 to 3%, of 24 endings of 6 low-index faces that aren't polar, each in its smallest cell, at chemical potentials midway between those of the film's equilibria with its two neighbouring solids. In rev-vdW-DF2's tests of this slab with Cl, CO and an adatom, a finer k-mesh than the energies' moved an energy of adsorption by up to 0.006 eV (0.5%), a wider cell (where the site was the same) by 0.01 eV (1.0%), and more held layers by 0.03 eV (2.5%), where the percentages are of those energies' mean size.", "method": "Plane-wave PAW DFT. rev-vdW-DF2 made the structures and vibrations, from starts that learned potentials proposed, and r²SCAN+rVV10, optB88-vdW and RPBE are single points on those structures. optB88-vdW is close kin to rev-vdW-DF2, so their agreement shows little, and RPBE has no dispersion, so it binds large fragments too weakly. A star marks what is adsorbed. Each fragment is alone in its cell on a clean face, where a film that grows is crowded and rough. Energies are electronic, with no zero-point energy unless they say so. The slab is Nb27Si60, with its lowest 45 atoms held, in a cell of 1.53 nm² by 25 Å, with a dipole correction. Its k-mesh is 2×2 shifted for structures and 3×3 shifted for energies, which are extrapolated from a Gaussian smearing of 0.2 eV. Each energy had a search for lower electronic states. rev-vdW-DF2's also tested for a magnet, and the other methods have spin only where it found one. Free molecules and solids were relaxed in rev-vdW-DF2 too, in cells and meshes of their own, and each method has one cutoff for them and the slab. Atoms count as bonded within 1.22 times the sum of their covalent radii plus 0.1 Å, and hollows of different stacking aren't told apart. Wavenumbers are with the slab held still, so by the reduced mass the stretch of a bond to one of its atoms is too low, by up to about half where that atom is much the lighter.", "search": "The learned potential PET-MAD relaxed 112 starts, which were made by docking it at random sites. It then tried 64 changes to the lowest. Another learned potential relaxed 144 more starts. DFT relaxed 5 of the proposed structures.", "known_errors": ["Against 9 binding energies of H, O and small molecules on Ru, Rh and Ir, derived from measurements, the mean absolute error was 0.33 eV (29% of the mean size) in rev-vdW-DF2, 0.49 (43%) in r²SCAN+rVV10, 0.33 (29%) in optB88-vdW and 0.29 (25%) in RPBE. In rev-vdW-DF2, all of them were too strong. RPBE's error is mostly that of NH₃ and two alkanes, which it binds too weakly or not at all. In rev-vdW-DF2, 7 differences between them of over 0.2 eV (0.61 on average) were 25% off, and 100% had the right sign. So rev-vdW-DF2 missed our pass mark (0.2 eV and 25%, with differences under 50% off and 85% right in sign). Trends between faces are barely tested. No measured case had a halogen, a precursor or a large ligand, or was on Mo or a compound.", "A random 75 early fragments were searched again, about three times as hard and from another seed. In rev-vdW-DF2 that found a state over 0.1 eV lower (3% of a mean formation energy) in 6 of them, by at most 0.8 eV. The larger ones among them had had about 50 to 65 starts on PET-MAD, where later ones have 112."], "adsorption_energy_eV": {"reaction": "CH3CH2CH3(g) → CH3CH2CH3*", "rev-vdW-DF2": -0.32, "r²SCAN+rVV10": -0.31, "optB88-vdW": -0.39, "RPBE": 0.16, "range": "0.55 eV, 186% of their mean size (0.08 eV without RPBE)", "signs": "differ, but only by RPBE's"}, "formation_energy_eV": {"reaction": "3 CH4(g) → CH3CH2CH3* + 2 H2(g)", "rev-vdW-DF2": 1.02, "r²SCAN+rVV10": 1.2, "optB88-vdW": 0.95, "RPBE": 1.76, "range": "0.81 eV, 66% of their mean size (0.25 eV without RPBE)", "signs": "agree"}, "desorption": {"about": "Whole, by detailed balance with an ideal gas, assuming that every collision sticks with no barrier, on 15 sites a nm². It may react sooner. The adsorbate's atoms vibrate harmonically on a rigid slab, with imaginary modes and those under 50 cm⁻¹ raised to that, which understates the entropy of what is loosely bound.", "°C": [200, 300, 400], "rev-vdW-DF2_zero_point_change_on_adsorbing_eV": 0.01, "free_energy_of_adsorption_at_10_Pa_eV": {"rev-vdW-DF2": [0.75, 0.96, 1.17], "r²SCAN+rVV10": [0.76, 0.97, 1.18], "optB88-vdW": [0.68, 0.89, 1.1]}, "log10_rate_constant_per_s": {"rev-vdW-DF2": [12.1, 12.5, 12.8], "r²SCAN+rVV10": [12.2, 12.6, 12.8], "optB88-vdW": [11.3, 11.9, 12.2], "range": [0.9, 0.7, 0.6]}, "unbound_at_this_structure_or_too_weakly_bound_for_a_rate_in": ["RPBE"]}, "in_rev-vdW-DF2": {"bonded": "no bond to the slab", "bonds_to_the_slab_Å": "none, and the nearest contact is 2.98 Å", "own_bonds_Å": {"C1–C5": 1.53, "C5–C8": 1.53}, "bader_charge_e": -0.04, "bader_charges_e": {"C1": 0.02, "C5": 0.06, "C8": 0.03}, "work_function_eV": {"clean": 4.98, "with_it": 4.91}, "largest_move_of_a_slab_atom_Å": 0.02, "wavenumbers_cm-1": "26 36 50 65 77 93 227 277 363 720 859 878 900 1041 1137 1164 1267 1316 1349 1368 1423 1428 1437 1446 1452 2889 2917 2920 2938 2974 2982 2993 2998", "poses_and_their_eV_above_it_on_the_structures_mesh": [["no bond to the slab", 0.0], ["no bond to the slab", 0.03]], "structure_Å": "C1 0.00 0.00 3.17; H2 -0.41 0.00 4.19; H3 0.61 0.91 3.05; H4 -0.85 0.08 2.47; C5 0.82 -1.26 2.90; H6 1.25 -1.21 1.88; H7 1.68 -1.31 3.59; C8 -0.01 -2.54 3.03; H9 -0.86 -2.53 2.32; H10 -0.43 -2.64 4.04; H11 0.59 -3.44 2.81"}, "run_times": ["a search for a fragment's poses with the learned potential PET-MAD (98 atoms): 491 s on 16 vCPUs (AMD EPYC).", "relaxations with a learned potential, and not DFT (98 atoms): 25 s on one shared H100.", "rev-vdW-DF2 relaxation of a slab, 6 runs (87 to 98 atoms): 33 to 627 s each on 16 vCPUs (AMD EPYC, Intel Xeon).", "rev-vdW-DF2 single point on a slab, with a search for lower electronic states, 3 runs (87 to 98 atoms): 16 to 213 s each on 16 vCPUs (AMD EPYC).", "r²SCAN+rVV10 single point on a slab, with a search for lower electronic states, 2 runs (87 to 98 atoms): 89 to 129 s each on 16 vCPUs (AMD EPYC).", "optB88-vdW single point on a slab, with a search for lower electronic states, 2 runs (87 to 98 atoms): 48 to 123 s each on 16 vCPUs (AMD EPYC).", "RPBE single point on a slab, with a search for lower electronic states, 2 runs (87 to 98 atoms): 24 to 40 s each on 16 vCPUs (AMD EPYC).", "rev-vdW-DF2 force constants of an adsorbate by finite differences in the DFT code, 2 runs (98 atoms): 459 to 515 s each on 16 vCPUs (AMD EPYC)."]}